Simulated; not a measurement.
{"formula": "Hf2Co2Zn3", "space_group": "C2/m", "property": "Bader charges", "method": {"name": "r²SCAN, with Bader's analysis of the density", "program": "our DFT code", "known_error": "In our tests on over 100 crystals, our DFT code's and VASP's mean charges of an element differed by 0.01 e in the median, and by about 0.3 e at most, in perchlorates, where our DFT code's match a calculation with all the electrons."}, "notes": ["Sites are numbered by element in the order of the structure's list, and are given only where an element's atoms differ by 0.05 e or more.", "A Bader charge is not an oxidation state: in a salt it's usually smaller, and in an alloy it also counts how the atoms share the space.", "Our own script averages the atoms' charges, and gives any maximum of the density on a bond between two like atoms of a non-metal or metalloid to those atoms.", "Electrons between the atoms, as in an electride, count as an atom's unless the density has a maximum there.", "The values leave out spin–orbit coupling.", "The remaining notes are on the crystal's structure and ground state.", "r²SCAN puts the magnetic metals Cr, Fe and Co too low in energy beside many of their compounds, so one that has been made can seem unstable, most of all where that element is among its competing phases.", "r²SCAN can give a metal moments that are too large, or that the real one lacks, and can choose the wrong order."], "structure": {"cell": {"a": 9.038, "b": 4.011, "c": 5.988, "beta": 103.36}, "sites": [["Hf", "4i", 0.3764, 0, 0.6434], ["Co", "4i", 0.0926, 0, 0.655], ["Zn", "2a", 0, 0, 0], ["Zn", "4i", 0.2965, 0, 0.1227]], "relaxed_in": "r²SCAN", "starting_structure": "a calculated one from the Alexandria database"}, "values": {"mean_charges_e": {"Hf": 1.49, "Co": -1.05, "Zn": -0.29}, "charges_of_unlike_sites_e": {"Zn1": -0.4, "Zn2": -0.23}, "mean_basin_volumes_Å3": {"Hf": 14.6, "Co": 15.5, "Zn": 15.1}}, "ground_state": {"method": "r²SCAN", "program": "our DFT code", "energy_above_hull_meV_per_atom": 66, "magnetic_order": "antiferromagnetic"}, "run_times": {"this_property": ["Our DFT code, r²SCAN single point with Bader charges (14 atoms, 486 k-points, spin-polarised): 97 s on 16 vCPUs (AMD EPYC)."]}}